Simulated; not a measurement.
{"formula": "Y3NiCu3", "space_group": "C2/m", "property": "Bader charges", "method": {"name": "r²SCAN, with Bader's analysis of the density", "program": "our DFT code", "known_error": "In our tests on over 100 crystals, our DFT code's and VASP's mean charges of an element differed by 0.01 e in the median, and by about 0.3 e at most, in perchlorates, where our DFT code's match a calculation with all the electrons."}, "notes": ["Sites are numbered by element in the order of the structure's list, and are given only where an element's atoms differ by 0.05 e or more.", "A Bader charge is not an oxidation state: in a salt it's usually smaller, and in an alloy it also counts how the atoms share the space.", "Our own script averages the atoms' charges, and gives any maximum of the density on a bond between two like atoms of a non-metal or metalloid to those atoms.", "Electrons between the atoms, as in an electride, count as an atom's unless the density has a maximum there."], "structure": {"cell": {"a": 10.068, "b": 3.888, "c": 14.901, "beta": 108.42}, "sites": [["Y", "4i", 0.0575, 0, 0.3965], ["Y", "4i", 0.103, 0, 0.9222], ["Y", "4i", 0.2563, 0, 0.2388], ["Ni", "4i", 0.2501, 0, 0.6205], ["Cu", "4i", 0.3726, 0, 0.4532], ["Cu", "4i", 0.3946, 0, 0.9222], ["Cu", "4i", 0.4551, 0, 0.7661]], "relaxed_in": "r²SCAN", "starting_structure": "a calculated one from the Alexandria database"}, "values": {"mean_charges_e": {"Y": 1.55, "Ni": -1.05, "Cu": -1.2}, "charges_of_unlike_sites_e": {"Y1": 1.62, "Y2": 1.5, "Y3": 1.53, "Cu1": -0.79, "Cu2": -1.45, "Cu3": -1.36}, "mean_basin_volumes_Å3": {"Y": 17.0, "Ni": 19.2, "Cu": 22.7}}, "ground_state": {"method": "r²SCAN", "program": "our DFT code", "energy_above_hull_meV_per_atom": 19, "magnetic_order": "none"}, "run_times": {"this_property": ["Our DFT code, r²SCAN single point with Bader charges (14 atoms, 400 k-points): 40 s on 16 vCPUs (AMD EPYC)."]}}